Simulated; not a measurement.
{"formula": "La3N2S", "space_group": "P-3m1", "property": "optical response and colour of a metal", "method": {"name": "r²SCAN", "program": "dft", "known_error": "In our tests on 21 metals, its reflectance near 633 nm missed the measured one by 4 percentage points in the median, but by 19 to 28 in copper, TiN and AuAl₂, and in an earlier test by 38 in VN."}, "notes": ["The spectrum is that of independent particles, without local fields or spin–orbit coupling. The free electrons' damping isn't calculated, but taken as 0.1 eV. The transitions between bands are smeared by 0.1 eV, and their lifetimes, which would smooth peaks and dips, are left out.", "A reflectance is a flat surface's at normal incidence, and the colour is that of its mirror reflection in daylight. They and ε are means over polarisations. The film is free-standing and has that mean ε, and the sunlight is AM1.5G. The sphere is far smaller than the wavelength, and a value for a range is a mean over photon energy. The dip is the lowest clear local minimum from 390 to 750 nm, and its place is only rough.", "r²SCAN misplaces the f levels of La, so the transitions from or to them are unreliable.", "The lowest plasmon is taken as the first energy at which ε₁ rises through zero with an ε₂ under 2, or under 5 if that zero is sharp. The strongest peak of energy loss can lie far higher."], "values": {"unscreened_plasma_energy_of_free_electrons_eV": 3.3, "least_unscreened_plasma_energy_over_polarisations_eV": 1.56, "polarisation_of_plasmon_and_onset": "across c", "lowest_plasmon_eV": 1.53, "interband_onset_eV": 0.47, "width_of_clear_window_above_plasmon_eV": 0.83, "reflectance_percent": {"450 nm": 23, "550 nm": 16, "633 nm": 8, "650 nm": 7}, "permittivity_at_633_nm": {"ε1": 3.1, "ε2": 0.65}, "dip_in_reflectance": {"wavelength_nm": 680, "reflectance_percent": 6}, "interband_ε2": {"0.5 eV": 5.4, "0.75 eV": 26, "1 eV": 7.0, "1.25 eV": 2.7, "1.5 eV": 1.5, "2 eV": 0.47, "3 eV": 3.7, "5 eV": 7.2}, "colour_CIELAB": {"L*": 46, "a*": -8, "b*": -15, "C*": 17}, "sunlight_absorbed_by_an_opaque_piece_percent": 64, "daylight_through_a_10_nm_film_percent": 87, "width_of_hyperbolic_range_eV": 0.32, "absorption_of_a_small_sphere_in_water_um2_per_um3": {"400 to 700 nm": 5.2, "700 to 1350 nm": 24}, "mean_interband_ε2_from_800_to_2500_nm": 9.3}, "structure": {"cell": {"a": 3.833, "c": 9.785}, "sites": [["La", "1a", 0, 0, 0], ["La", "2d", "1/3", "2/3", 0.2975], ["N", "2d", "1/3", "2/3", 0.8374], ["S", "1b", 0, 0, 0.5]], "relaxed_in": "r²SCAN", "starting_structure": "a calculated one from the Open Quantum Materials Database"}, "ground_state": {"method": "r²SCAN", "program": "dft", "energy_above_hull_meV_per_atom": 0, "magnetic_order": "none"}, "notes_on_the_results": {"notes": ["The free electrons' plasma energy is 3.30 eV (3.9 across c and 1.6 along c). The plasmon is given for light polarised across c, where the crystal conducts best. With the transitions between bands, the lowest plasmon lies at 1.53 eV, where that polarisation's ε₁ rises through zero and ε₂, with the free electrons' part, is 1.1. By axis, the lowest plasmons are: 1.53 eV across c and 1.70 eV (a zero at 0.26 eV is too damped) along c.", "Up to 8 eV, the mean ε₂ of the transitions between bands has a local peak of 26 at 0.8 eV. For light polarised across c, the ε₂ of the transitions between bands first reaches 1 at 0.47 eV. It stays under 1 from the plasmon up to 2.37 eV, which is a clear window of 0.83 eV.", "At 633 nm, depending on the polarisation, it reflects 9% across c and 6% along c, a contrast of 3 points.", "Between 0.5 and 5 eV, a small sphere of it in water absorbs with its most prominent peak at 1.28 eV, where its cross-section for each volume is 63 μm² per μm³ and ε is −3.3 + 1.6i for the polarisation that absorbs most. The sphere's plasmon needs ε₁ near −3.5 and a small ε₂.", "From 0.3 eV, the lowest energy that is looked at, to 0.62 eV the crystal is hyperbolic: ε₁ is negative for one polarisation and positive for another, and in both larger in size than ε₂. The loss matters least at 0.45 eV, where ε is −60 + 17i across c and 33 + 9.0i along c. Its upper end is set by the positive ε₁, and just beyond it ε is 41 + 42i along c."]}, "run_times": {"this_property": ["r²SCAN single point with independent-particle optics (6 atoms, 605 k-points, 73 empty bands): 9.9 min on 4 vCPUs (AMD EPYC)."]}}